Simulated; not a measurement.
{"material": "amorphous Zr₆₅W₁₄Cu₁₂Si₉", "family": "amorphous metals", "design": {"base": "Zr", "second": "Cu", "second_percent": 12, "third": "W", "third_percent": 14, "fourth": "Si", "fourth_percent": 9}, "nominal_atomic_percent": {"Cu": 12.0, "Si": 9.0, "W": 14.0, "Zr": 65.0}, "method": "One cell of this glass, which learned potentials quenched from the melt and DFT then relaxed. One cell's values scatter about the glass's. So fast a quench leaves more disorder than a real glass has, and the composition may really crystallise or unmix. VASP then calculated the cells in r²SCAN at one k-point, without spin. A cell counts as relaxed if no force is over 0.15 eV/Å. For the moduli, our DFT code relaxed the atoms of this cell further, to a tolerance of 0.01 eV/Å, in r²SCAN at one k-point, at VASP's volume and with spin treated as in VASP. Atoms moved by up to 0.54 Å, so the moduli are of a slightly different structure from the other values'. Our DFT code then relaxed the atoms again under each of six strains, at ±1%. A cell gives no moduli if an atom then moves by over 0.15 Å. One k-point is coarse for a metal, so a finer mesh could move the moduli either way. The moduli are Voigt's averages, an upper bound. Neighbours are counted within the mean of their solid-angle shells, and their means are over the atoms. The mean bond length averages each kind of bond's median. The formation energy is from the elements' crystals and molecules, whose runs had their own cutoff and k-meshes, with no correction.", "check_against_measurements": {"summary": "Against measurements on amorphous metals, this method's mean error, and its root-mean-square error in a change, were: density 3% high and 9% (31 cases); Young's modulus 9% low and 17% (58 cases, and 2 with no value). Over amorphous materials of all sorts, they were 1% high and 2% for 50 bond lengths, and 1% high and 13% for 53 coordination numbers. No formation energy or thermal conductivity was compared. Magnetisations were compared almost only for alloys rich in Fe, Co and Ni. The spins start parallel, so a dilute alloy can keep a moment here and really be no ferromagnet, as Co₄₅Y₅₅ did, with 0.12 T. Moduli for which DFT relaxed the atoms under strain, as here, weren't compared with measurements. In those that were, a learned potential proposed how the atoms shift, which relaxes them less fully, and so gives stiffer values. So this record's method is probably further below measured moduli, on average, than that comparison shows.", "properties": {"density": {"bar": "missed, with an error in a change of 9%, against a bar of 5.5% and 80% for predicting no change", "least_change_taken_as_resolved": "10%"}, "Young's modulus": {"bar": "unchecked", "least_change_taken_as_resolved": "22%"}}}, "atoms_in_the_cell": {"Cu": 12, "Si": 9, "W": 14, "Zr": 65}, "density_g_per_cm3": 7.917, "youngs_modulus_gpa": 72.949, "mean_coordination": 12.12, "mean_bond_length_angstrom": 3.051, "formation_energy_ev_per_atom": -0.043, "bulk_modulus_gpa": 113.469, "shear_modulus_gpa": 26.187, "failures": [], "structure_from_the_learned_potential": {"cubic_cell_side_angstrom": 12.589, "positions_angstrom": {"Cu": [[7.227, 11.856, 0.399], [0.124, 11.366, 2.23], [2.935, 4.826, 11.713], [0.787, 3.524, 11.164], [1.595, 9.159, 11.028], [4.667, 4.256, 8.145], [4.943, 5.545, 3.517], [4.768, 8.554, 1.973], [9.741, 11.107, 6.833], [11.552, 1.372, 3.304], [2.925, 7.842, 7.526], [3.013, 7.358, 9.882]], "Si": [[10.336, 7.12, 8.337], [2.028, 12.142, 1.207], [3.79, 3.728, 2.206], [1.694, 0.284, 5.578], [8.937, 7.374, 0.29], [8.095, 2.395, 6.891], [3.214, 9.761, 9.051], [6.695, 5.425, 8.279], [5.354, 10.177, 3.709]], "W": [[10.213, 0.445, 11.911], [9.876, 6.446, 5.716], [6.954, 8.153, 11.409], [6.764, 1.66, 4.86], [11.316, 7.21, 3.868], [0.917, 6.805, 2.453], [7.877, 0.052, 7.844], [3.212, 6.295, 1.508], [0.746, 10.801, 9.261], [12.11, 11.619, 4.713], [0.161, 3.001, 8.508], [8.149, 0.109, 10.335], [0.355, 9.3, 3.877], [8.201, 4.515, 0.197]], "Zr": [[6.267, 6.456, 1.053], [7.737, 1.76, 0.247], [9.378, 4.587, 7.863], [12.262, 10.97, 12.076], [12.243, 12.364, 7.358], [12.162, 5.086, 6.875], [2.033, 5.193, 8.841], [4.624, 11.122, 1.131], [2.583, 11.079, 3.675], [5.952, 10.509, 11.043], [2.257, 4.886, 4.186], [9.654, 9.573, 4.201], [1.661, 10.178, 6.474], [7.884, 7.565, 6.97], [1.873, 1.704, 3.241], [4.438, 6.092, 6.316], [5.242, 5.616, 10.59], [11.711, 5.346, 10.009], [7.265, 10.641, 5.77], [7.351, 3.017, 9.792], [4.113, 8.303, 11.988], [5.401, 3.574, 12.517], [4.589, 12.473, 5.376], [8.88, 6.21, 2.841], [4.564, 3.068, 4.828], [0.547, 7.933, 8.782], [6.896, 3.66, 2.652], [11.306, 9.077, 6.635], [3.244, 8.012, 3.966], [10.252, 3.088, 11.264], [1.163, 4.179, 1.167], [11.132, 8.722, 1.472], [7.209, 12.238, 3.061], [10.551, 11.218, 9.484], [5.537, 7.984, 8.946], [10.113, 11.952, 2.015], [8.436, 6.218, 10.306], [5.341, 0.81, 11.028], [4.922, 1.252, 2.283], [12.404, 1.36, 0.707], [5.492, 11.373, 8.343], [9.467, 0.46, 5.111], [0.281, 0.887, 10.265], [9.114, 10.263, 12.043], [6.506, 7.669, 4.268], [2.716, 0.024, 8.242], [8.241, 9.611, 9.036], [11.048, 5.632, 0.645], [2.841, 11.589, 11.205], [2.827, 1.876, 0.131], [7.038, 4.671, 5.654], [5.43, 1.816, 7.617], [12.146, 2.148, 5.732], [1.085, 6.794, 12.007], [9.898, 2.941, 1.837], [7.464, 9.294, 1.785], [12.018, 4.433, 3.613], [4.682, 9.35, 6.273], [10.967, 8.27, 10.883], [3.203, 2.702, 9.903], [9.543, 3.624, 4.889], [1.044, 7.174, 5.71], [10.15, 1.652, 8.484], [1.905, 9.277, 1.245], [2.337, 2.813, 6.779]]}}, "structure_relaxed_by_dft": {"cubic_cell_side_angstrom": 12.592, "positions_angstrom": {"Cu": [[7.214, 11.886, 0.354], [0.158, 11.289, 2.202], [2.909, 4.84, 11.666], [0.798, 3.515, 11.168], [1.673, 9.221, 11.029], [4.659, 4.125, 8.032], [5.057, 5.625, 3.558], [4.679, 8.639, 2.015], [9.628, 10.875, 6.73], [11.918, 0.965, 3.429], [2.95, 7.924, 7.511], [3.013, 7.405, 9.876]], "Si": [[10.365, 7.091, 8.344], [2.014, 12.165, 1.175], [3.869, 3.784, 2.203], [1.459, 0.265, 5.495], [8.974, 7.366, 0.284], [8.309, 2.41, 6.774], [3.21, 9.893, 8.993], [6.641, 5.452, 8.246], [5.29, 10.27, 3.7]], "W": [[10.198, 0.426, 11.97], [9.742, 6.603, 5.732], [6.964, 8.107, 11.394], [6.845, 1.69, 4.807], [11.351, 6.972, 3.918], [0.914, 6.746, 2.466], [8.116, 0.081, 7.764], [3.234, 6.316, 1.5], [0.702, 10.726, 9.189], [11.907, 11.312, 4.718], [0.226, 2.959, 8.539], [8.009, 0.053, 10.255], [0.342, 9.156, 3.836], [8.195, 4.595, 0.101]], "Zr": [[6.285, 6.503, 1.091], [7.787, 1.777, 0.249], [9.384, 4.598, 7.889], [12.224, 10.963, 12.026], [12.049, 12.333, 7.35], [12.124, 5.096, 6.896], [2.005, 5.213, 8.896], [4.565, 11.229, 1.133], [2.528, 11.076, 3.681], [5.883, 10.492, 11.074], [2.378, 4.946, 4.159], [9.536, 9.368, 4.202], [1.613, 10.177, 6.452], [7.856, 7.68, 7.056], [2.041, 1.733, 3.231], [4.405, 6.103, 6.37], [5.155, 5.549, 10.471], [11.652, 5.356, 10.058], [7.117, 10.807, 5.784], [7.383, 3.095, 9.854], [4.151, 8.206, 12.061], [5.509, 3.689, 0.001], [4.461, 0.046, 5.283], [8.84, 6.358, 2.844], [4.655, 3.116, 4.846], [0.549, 7.902, 8.79], [7.047, 3.716, 2.648], [11.368, 9.018, 6.633], [3.213, 8.037, 4.019], [10.321, 3.056, 11.463], [1.222, 4.171, 1.123], [11.154, 8.588, 1.486], [7.292, 12.28, 2.991], [10.479, 11.234, 9.479], [5.492, 8.066, 8.945], [10.152, 11.761, 2.046], [8.39, 6.228, 10.261], [5.359, 0.879, 11.098], [5.059, 1.332, 2.283], [12.456, 1.349, 0.753], [5.47, 11.578, 8.452], [9.48, 0.406, 5.042], [0.262, 0.835, 10.254], [9.11, 10.257, 12.043], [6.539, 7.779, 4.318], [2.597, 0.099, 8.143], [8.102, 9.794, 9.086], [11.005, 5.491, 0.802], [2.825, 11.738, 11.139], [2.907, 1.932, 0.169], [7.104, 4.737, 5.673], [5.608, 1.746, 7.552], [11.936, 2.183, 5.856], [1.051, 6.826, 12.007], [9.945, 2.473, 2.185], [7.354, 9.277, 1.661], [12.27, 4.109, 3.614], [4.63, 9.528, 6.264], [10.939, 8.297, 10.868], [3.159, 2.594, 9.822], [9.609, 3.89, 4.768], [1.065, 7.117, 5.762], [10.162, 1.738, 8.673], [1.903, 9.302, 1.22], [2.301, 2.858, 6.633]]}}, "run_times": ["tight r²SCAN relaxation in our DFT code, 6 runs (100 atoms): 65 to 210 s each on 16 vCPUs (AMD EPYC, Intel Xeon).", "r²SCAN relaxations in our DFT code at a strain of each sign, 26 runs (100 atoms): 64 to 190 s each on 16 vCPUs (AMD EPYC, Intel Xeon)."]}